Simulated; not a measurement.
{"series": "Ni on Bi's site in different crystals", "what_changes": "the host, in order of its band gap", "about": "These values are gathered from the members' own records, and the series may have further members that aren't given here. A pair of members is compared in the methods that have both. The methods disagree on it if two put it in opposite orders, each by more than any stated margin, and it's otherwise too close to tell if one is within that margin. Signs are counted likewise. A percentage is null where the mean size is within the margin. Agreement between methods doesn't show that they're right.", "quantities": [{"quantity": "formation energy from the elements at 0 K, with the Fermi level in mid-gap, in eV", "methods_and_checks": ["The guest comes from its element at 0 K, and any atom that it replaces returns to its own, so no compound limits their chemical potentials. The Fermi level is in the middle of HSE06's gap, and each method has its own lowest charge there. The elements have r²SCAN's structures and magnetic orders in each method, but for weak moments and moves worth under 0.05 eV, and any change that r²SCAN found in a larger supercell is added in each. Unless it's noted otherwise, the r²SCAN and rev-vdW-DF2 values are VASP's, shifted by our DFT code's difference from it on single points in r²SCAN. The HSE06 value comes from the same code and supercells as its levels, with no dispersion forces. The rev-vdW-DF2 value comes from single points in VASP on r²SCAN's structures and spins, at each charge within 0.5 eV of the lowest in r²SCAN. HSE06's and rev-vdW-DF2's formation energies haven't been checked against measurements."], "members": [{"member": "BiSbTe3 (P2/m)", "r²SCAN+rVV10": 0.86, "rev-vdW-DF2": 1.1}, {"member": "Bi2Se3 (R-3m)", "r²SCAN+rVV10": 1.15, "rev-vdW-DF2": 1.6}, {"member": "Bi2Te3 (R-3m)", "r²SCAN+rVV10": 1.15, "rev-vdW-DF2": 1.5}], "agreement": {"margin": 0.1, "rev-vdW-DF2 against r²SCAN+rVV10": {"on_each_member's_sign": {"agree": 3, "disagree": 0}, "on_each_pair's_order": {"agree": 2, "disagree": 0, "too_close_to_tell": 1}, "mean_difference": 0.347, "mean_absolute_difference_as_percent_of_the_mean_size": 32.9, "mean_absolute_difference_in_changes_between_members_as_percent_of_their_mean_size": 72.4}}}]}